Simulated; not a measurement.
{"property": "binding energies and charge levels of a defect pair", "host": "bulk hexagonal BN", "formula": "BN", "space_group": "P6_3/mmc", "defect": "Al on a site of B next to C on a site of N", "symbol": "Al_B–C_N", "method": "The defects' values and the gaps are calculated by DFT, and not measured. The main ones are the hybrid HSE06's, with PBE0's and r²SCAN's beside them where those were obtained. The program is the DFT code, a plane-wave PAW code, at 420 eV, with one mean-value k-point in each supercell. In every functional the cell is held at the measured lattice, and the host's sites and the distances between them are r²SCAN's. At each charge r²SCAN relaxed many starts in the small cell (sites, bonds made or broken, spins and random moves), and the best of those in the main cell. HSE06 then relaxed the best few at the charges that might be stable, with further starts where a carrier might settle on one atom. PBE0, whose gap is wider, relaxed HSE06's lowest states again. Charged cells have Kumagai and Oba's correction (Phys. Rev. B 89, 195205), by our own code, with the static permittivity. Band edges are the perfect crystal's in the same functional, a hybrid's from a coarse mesh plus r²SCAN's change to a fine one, and they aren't shifted to the measured gap. As a check of the size, r²SCAN's lowest structures were relaxed again in the large cell. There is no spin–orbit coupling, dispersion term or vibrational energy. Each run's spin is collinear and fixed. Open shells with no net spin were tried only on dangling bonds in a covalent crystal, or where some moments had turned over by themselves. Holes on separate anions were mostly tried only with parallel spins, so their net spin is undecided.", "known_error": "Against 60 measured levels of pairs, most of them in Si and none a deep one in an oxide, this method's HSE06 missed by 0.09 eV on average and by at most 0.42, so close levels or spins may be in the wrong order, and 14 of the 60 came out metastable or at or beyond a band's edge. Against 18 measured binding energies HSE06 missed by 0.21 eV on average and by at most 0.74, nearly always binding too strongly. Other functionals' values weren't checked against measurements. Levels in wide-gap oxides and nitrides are probably less sure, since they move with the share of exact exchange. The large cell moved about 95% of r²SCAN's levels and bindings by 0.09 eV or less, though it tends to move a layered host's further. Searching 61 defects again, with three times the random moves, found a lower state in HSE06 for 5 of them, by 0.2 to 0.5 eV, and at 7 of 183 stable charges.", "definitions": "The two parts are nearest neighbours of their kinds of site, and an interstitial lies beside its partner or on an atom beside it. A binding energy is the separate parts' energy less the pair's, so it's positive where they attract. At a fixed charge the parts share it in the cheapest way that their counted states allow, which may leave a hole (h⁺) or an electron (e⁻) to the crystal. At a given Fermi level each has its own stable charge, and electrons come and go at that level. A neutral defect is the lowest of its neutral state and its charged ones with their carriers given to the crystal, at the band's edge or self-trapped. Each charge has the lowest sites, shape and spin that were found for it, so a level may join states on unlike sites. Levels are thermodynamic. Stable charges, structures and unlabelled values are HSE06's. A level at or just beyond an edge is of a localised state, and may lie inside the real gap, above all where HSE06's is too narrow. Another functional's values are for the same charges, from its own valence band, and may lie outside its own gap. They're left out where no such state was obtained in it, or its lowest isn't counted. A state isn't counted if a carrier has over 30% of its weight spread on the far half of the atoms, so shallow, hydrogen-like levels are missing, and such a donor or acceptor shows as charged across the gap. Nor is one in which the host breaks down at an extreme charge, by joining its anions with more holes than the parts bring or by further atoms leaving their sites, though most that have a milder charge's shape do count, as do most pairs with v_O at +2. Such states weren't searched in full. A state's energy is its cell's less the perfect cell's, with its electrons exchanged at the valence band's top and no reservoir for its atoms. Its nearest atoms are in Å from its middle. An atom's moment is the spin in its share of the cell, which can be a neighbour's dangling bond's. A small v is a vacancy.", "notes_with_values_in_HSE06_unless_they_name_another_method": ["Some of these results are doubtful; see the notes after them."], "band_gap_eV": {"HSE06": 5.55, "PBE0": 6.3, "r2SCAN": 4.79}, "binding_energies": {"at_fixed_charge": [{"reaction": "Al_B(0) + C_N(+1) → Al_B–C_N(+1)", "binding_eV": {"HSE06": 0.57, "PBE0": 0.59, "r2SCAN": 0.44, "r2SCAN_in_the_large_cell": 0.46}}, {"reaction": "Al_B(0) + C_N(0) → Al_B–C_N(0)", "binding_eV": {"HSE06": -0.21, "PBE0": -0.21, "r2SCAN": -0.18, "r2SCAN_in_the_large_cell": -0.18}}, {"reaction": "Al_B(0) + C_N(-1) → Al_B–C_N(-1)", "binding_eV": {"HSE06": -0.34, "PBE0": -0.34, "r2SCAN": -0.41, "r2SCAN_in_the_large_cell": -0.35}}], "by_fermi_level_in_HSE06": [{"fermi_level": "the valence band's top", "reaction": "Al_B(0) + C_N(+1) → Al_B–C_N(+1)", "binding_eV": {"HSE06": 0.57}}, {"fermi_level": "mid-gap", "reaction": "Al_B(0) + C_N(-1) → Al_B–C_N(-1)", "binding_eV": {"HSE06": -0.34}}, {"fermi_level": "the conduction band's bottom", "reaction": "Al_B(-2) + C_N(-1) → Al_B–C_N(-1) + 2 e⁻", "binding_eV": {"HSE06": -1.09}}], "between_neutral_defects_in_HSE06": {"binding_eV": {"HSE06": -0.21}, "with_their_carriers_in_the_crystal": []}}, "stable_charges_in_HSE06": [1, 0, -1], "charge_transition_levels": [{"transition": "(+1/0)", "above_valence_band_eV": {"HSE06": 0.85, "PBE0": 1.21, "r2SCAN": 0.45, "r2SCAN_in_the_large_cell": 0.48}, "below_conduction_band_in_HSE06_eV": 4.7}, {"transition": "(0/-1)", "above_valence_band_eV": {"HSE06": 2.56, "PBE0": 2.94, "r2SCAN": 2.16, "r2SCAN_in_the_large_cell": 2.16}, "below_conduction_band_in_HSE06_eV": 2.99}], "parts_alone": {"Al_B": {"stable_charges_in_HSE06": [0, -2], "charge_transition_levels": [{"transition": "(0/-2)", "above_valence_band_eV": {"HSE06": 5.18, "PBE0": 5.55, "r2SCAN": 4.59, "r2SCAN_in_the_large_cell": 4.57}, "below_conduction_band_in_HSE06_eV": 0.38}], "levels_of_metastable_charges_between": [{"transition": "(0/-1)", "above_valence_band_eV": {"HSE06": 5.2, "PBE0": 5.58, "r2SCAN": 4.56, "r2SCAN_in_the_large_cell": 4.53}, "below_conduction_band_in_HSE06_eV": 0.35}, {"transition": "(-1/-2)", "above_valence_band_eV": {"HSE06": 5.15, "PBE0": 5.53, "r2SCAN": 4.61, "r2SCAN_in_the_large_cell": 4.62}, "below_conduction_band_in_HSE06_eV": 0.4}]}, "C_N": {"stable_charges_in_HSE06": [1, 0, -1], "charge_transition_levels": [{"transition": "(+1/0)", "above_valence_band_eV": {"HSE06": 0.07, "PBE0": 0.4, "r2SCAN": -0.17, "r2SCAN_in_the_large_cell": -0.15}, "below_conduction_band_in_HSE06_eV": 5.48}, {"transition": "(0/-1)", "above_valence_band_eV": {"HSE06": 2.43, "PBE0": 2.81, "r2SCAN": 1.93, "r2SCAN_in_the_large_cell": 1.98}, "below_conduction_band_in_HSE06_eV": 3.12}]}}, "states": [{"method": "HSE06", "charge": 1, "stable_for_fermi_levels_eV": [0.0, 0.85], "net_spin_μB": 0, "structure": "One Al lies between the sites, with 3 N at 1.78 to 1.99 Å and 1 C at 1.92 Å. One C lies on a 3-fold site of N, with 2 B at 1.51 Å and 1 Al at 1.92 Å. A 3-fold site of B is empty, 1.16 Å from the Al and 1.62 Å from the C. Those two atoms are 1.92 Å apart.", "energy_eV": {"HSE06": -242.817}, "of_which_Kumagai_Oba_correction_eV": 0.394, "nearest_atoms": ["Al 0.49 0.28 0.72", "C -0.94 -0.54 -0.27", "B -0.77 -2.01 -0.56", "B -2.14 0.35 -0.56", "N 0.40 1.83 -0.16", "N 1.80 -0.57 -0.14", "N 0.46 0.26 2.70"], "next_state_found": {"method": "HSE06", "higher_by_eV": {"HSE06": 0.43}, "net_spin_μB": 2, "structure": "One Al lies between the sites, with 3 N at 1.75 to 2.00 Å and 1 C at 1.99 Å. One C lies on a 3-fold site of N, with 2 B at 1.51 Å and 1 Al at 1.99 Å. A 3-fold site of B is empty, 1.04 Å from the Al and 1.56 Å from the C. Those two atoms are 1.99 Å apart. Its largest moments, in μB, are 1.22 on C and 0.11 on Al."}}, {"method": "HSE06", "charge": 0, "stable_for_fermi_levels_eV": [0.85, 2.56], "net_spin_μB": 1, "structure": "One C lies 0.36 Å from a 3-fold site of N, with 2 B at 1.48 Å and 1 Al at 1.84 Å. One Al lies between the sites, with 3 N at 1.77 to 2.06 Å and 1 C at 1.84 Å. A 3-fold site of B is empty, 1.67 Å from the C and 1.08 Å from the Al. Those two atoms are 1.84 Å apart. Its largest moments, in μB, are 0.67 on C.", "energy_eV": {"HSE06": -241.966}, "of_which_Kumagai_Oba_correction_eV": 0, "nearest_atoms": ["C 0.96 -0.54 0.17", "Al -0.48 0.28 -0.62", "B 0.81 -1.99 0.45", "B 2.14 0.31 0.44", "N -1.86 -0.56 0.10", "N -0.44 1.89 0.10"]}, {"method": "HSE06", "charge": -1, "stable_for_fermi_levels_eV": [2.56, 5.55], "net_spin_μB": 0, "structure": "One C lies between the sites, with 3 B at 1.51 to 1.71 Å and 1 Al at 1.82 Å. One Al lies 0.94 Å from a 3-fold site of B, with 3 N at 1.75 to 2.06 Å and 1 C at 1.82 Å. A 3-fold site of N is empty, 1.08 Å from the C and 1.76 Å from the Al. Those two atoms are 1.82 Å apart.", "energy_eV": {"HSE06": -239.404}, "of_which_Kumagai_Oba_correction_eV": 0.263, "nearest_atoms": ["C 0.62 -0.35 -0.37", "Al -0.96 0.55 -0.28", "B 0.41 -1.70 0.27", "B 1.69 0.51 0.27", "B 0.42 -0.25 -2.07", "N -0.91 2.15 0.45", "N -2.31 -0.28 0.46"]}, {"method": "HSE06", "charge": -2, "stable_for_fermi_levels_eV": null, "net_spin_μB": 1, "structure": "One Al lies 0.63 Å from a 3-fold site of B, with 2 N at 1.78 to 1.79 Å and 1 C at 1.91 Å. One C lies 0.98 Å from a 3-fold site of N, with 3 B at 1.52 to 1.71 Å and 1 Al at 1.91 Å. Those two atoms are 1.91 Å apart. Its largest moments, in μB, are 0.29 on Al and 0.28 on B.", "energy_eV": {"HSE06": -233.374}, "of_which_Kumagai_Oba_correction_eV": 1.177}, {"method": "HSE06", "charge": -3, "stable_for_fermi_levels_eV": null, "net_spin_μB": 0, "structure": "One Al lies 0.81 Å from a 3-fold site of B, with 2 N at 1.84 Å, 1 C at 1.98 Å and 1 B at 2.24 Å. One C lies between the sites, with 3 B at 1.52 to 1.67 Å and 1 Al at 1.98 Å. A 3-fold site of N is empty, 1.07 Å from the Al and 1.04 Å from the C. Those two atoms are 1.98 Å apart.", "energy_eV": {"HSE06": -227.864}, "of_which_Kumagai_Oba_correction_eV": 2.625}], "search": {"charges_tried": [-3, -2, -1, 0, 1, 2, 3], "r2SCAN_relaxations_in_the_small_cell": 357, "r2SCAN_relaxations_in_the_main_cell": 36, "HSE06_relaxations": 17}, "host_crystal": {"lattice": "measured (Wyckoff, Crystal Structures, volume 1, 1963), with the atoms relaxed in r²SCAN", "primitive_cell_Å": ["2.5040 0.0000 0.0000", "-1.2520 2.1685 0.0000", "0.0000 0.0000 6.6610"], "atoms_Å": ["B 0.0000 1.4457 1.6652", "B 1.2520 0.7228 4.9958", "N 0.0000 1.4457 4.9958", "N 1.2520 0.7228 1.6652"], "static_permittivity_in_r2SCAN_xx_yy_zz": [6.2, 6.2, 3.1], "supercells": {"small": {"atoms": 96, "nearest_image_Å": 10}, "main": {"atoms": 168, "nearest_image_Å": 12.8, "matrix": [[-2, 3, -1], [-2, 3, 1], [5, 3, -1]], "k_point": [0.23, 0.27, 0.25]}, "large": {"atoms": 344, "nearest_image_Å": 15.9}}}, "notes_on_the_results": {"notes_with_values_in_HSE06_unless_they_name_another_method": ["Al_B(-2) has more electrons than such parts usually hold, near the conduction band, so some may be the host's own."]}, "run_times": ["search of many r²SCAN relaxations, four at a time, in the small cell, 10 runs (96 atoms): 532 to 1,233 s each on 16 vCPUs (AMD EPYC).", "r²SCAN relaxation, in the main cell, 37 runs: 40 to 132 s each on 8 vCPUs (AMD EPYC, Intel Xeon).", "HSE06 band edges, in the primitive cell (4 atoms): 6 s on 32 vCPUs (AMD EPYC).", "r²SCAN band edges, in the primitive cell, 2 runs (4 atoms): 7 s each on 32 vCPUs (AMD EPYC).", "HSE06 relaxation, in the main cell, 18 runs: 6 to 16 s each on one H100.", "r²SCAN relaxation, in the large cell, 4 runs: 4 to 8 s each on one H100.", "PBE0 relaxation, in the main cell, 4 runs: 5 to 7 s each on one H100.", "PBE0 band edges, in the primitive cell (4 atoms): 7 s on 32 vCPUs (AMD EPYC)."]}